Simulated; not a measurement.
{"formula": "Mn2GeO4", "space_group": "Pnma", "property": "electric field gradients and quadrupole couplings", "method": {"name": "r²SCAN+U (U = 1.7 eV on Mn)", "program": "dft", "known_error": "In our tests on 74 crystals, none a known magnet or with a U, 83 quadrupole couplings lay typically 10% from the measured ones, but small ones can be far off, and in four salts with nearly degenerate d orbitals Fe's Mössbauer splittings were mostly 1.6 to 3 times too large."}, "notes": ["The gradients are for atoms at rest. Vzz is the tensor's principal value of largest size. A coupling is the size of eQVzz/h, for the isotope's tabulated quadrupole moment Q (Stone, IAEA, INDC(NDS)-0833, 2021). A site's number counts its element's sites in the structure's order.", "The gradients are those of the magnetic state, whose order, uneven filling of the orbitals or slight distortion can give a site a gradient or an asymmetry that the structure's symmetry forbids. Where it makes a site's atoms differ, the largest is given. An NQR line leaves out the hyperfine field of that order, which would split it.", "The remaining notes are on the crystal's structure and ground state.", "In our tests on oxides of divalent Mn or Ni, the gap in r²SCAN with a U was mostly too narrow, by up to 1.8 eV.", "r²SCAN+U can choose the wrong magnetic order, or give one to a crystal that really has none."], "caution": "Some of these results are doubtful; see the notes after them.", "values": {"sites": {"Mn1": {"Vzz_1e21_V_per_m2": 3.28, "asymmetry": 0.44, "Vzz_axis": "at 83° to its shortest bond (to O)", "isotope": "55Mn", "quadrupole_coupling_size_MHz": 26.2, "highest_NQR_line_MHz": 7.58}, "Mn2": {"Vzz_1e21_V_per_m2": 3.04, "asymmetry": 0.15, "Vzz_axis": "at 81° to its shortest bond (to O)", "isotope": "55Mn", "quadrupole_coupling_size_MHz": 24.3, "highest_NQR_line_MHz": 7.26}, "Ge": {"Vzz_1e21_V_per_m2": 4.46, "asymmetry": 0.99, "isotope": "73Ge", "quadrupole_coupling_size_MHz": 21.1, "highest_NQR_line_MHz": 3.22}, "O1": {"Vzz_1e21_V_per_m2": 6.67, "asymmetry": 0.38, "isotope": "17O", "quadrupole_coupling_size_MHz": 4.13, "highest_NQR_line_MHz": 1.21}, "O2": {"Vzz_1e21_V_per_m2": 9.32, "asymmetry": 0.12, "isotope": "17O", "quadrupole_coupling_size_MHz": 5.77, "highest_NQR_line_MHz": 1.72}, "O3": {"Vzz_1e21_V_per_m2": 7.6, "asymmetry": 0.18, "isotope": "17O", "quadrupole_coupling_size_MHz": 4.7, "highest_NQR_line_MHz": 1.4}}}, "structure": {"cell": {"a": 10.704, "b": 6.311, "c": 5.067}, "sites": [["Mn", "4a", 0, 0, 0], ["Mn", "4c", 0.2201, 0.25, 0.489], ["Ge", "4c", 0.4031, 0.25, 0.9341], ["O", "4c", 0.0537, 0.25, 0.7198], ["O", "4c", 0.4064, 0.25, 0.2775], ["O", "8d", 0.1652, 0.5295, 0.2743]], "relaxed_in": "r²SCAN+U (U = 1.7 eV on Mn)", "starting_structure": "a calculated one from the Materials Project"}, "ground_state": {"method": "r²SCAN+U", "program": "dft", "energy_above_hull_meV_per_atom": 0, "magnetic_order": "antiferromagnetic"}, "notes_on_the_results": {"notes": ["By Löwdin's projections, Mn1's d orbitals hold 5.23 electrons, and dxy + dx²−y² − (dxz + dyz)/2 − dz² is +0.03, with z along the axis of Vzz; Mn2's d orbitals hold 5.21 electrons, and dxy + dx²−y² − (dxz + dyz)/2 − dz² is +0.02, with z along the axis of Vzz. These counts move charge from anions to cations, so they compare only between sites with like neighbours, and to about 0.03 electron. A positive imbalance makes Vzz more positive, but uneven p orbitals, which aren't counted, often outweigh it.", "Where the asymmetry is near 1, Vzz's sign and axis say little."]}, "run_times": {"this_property": ["r²SCAN+U single point with electric field gradients (28 atoms, 120 k-points, spin-polarised): 41 s on 16 vCPUs (AMD EPYC).", "r²SCAN+U single point (28 atoms, 120 k-points, spin-polarised): 49 s on 16 vCPUs (AMD EPYC).", "Together these used 24 vCPU-minutes."]}}